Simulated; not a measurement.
{"material": "amorphous In₄₉Sn₃₇Ga₁₄ oxide", "family": "amorphous oxide semiconductors", "design": {"base": "In", "second": "Ga", "second_percent": 14, "third": "Sn", "third_percent": 37, "fourth": null, "fourth_percent": 0}, "nominal_atomic_percent": {"Ga": 5.21, "In": 18.25, "O": 62.76, "Sn": 13.78}, "method": "The learned potential PET-MAD-S 1.6 cooled 6 melts of about 102 atoms (starting temperature 3500 to 4100 K) at 78 to 270 K/ps, with its pressure corrected to DFT's, to 45% of their starting temperature, and then to 300 K in a few ps. r²SCAN+rVV10 then relaxed each glass's atoms and volume at 0 K. Springs kept the hot anions from pairing. So fast a quench leaves more disorder than a real glass has, and the composition may really crystallise or unmix. VASP then calculated the cells in r²SCAN+rVV10 at one k-point, without spin. A cell counts as relaxed if no force is over 0.15 eV/Å. A learned potential proposes how the ions follow a strain or a field, and directions in which it slides are pinned. That can leave one cell's modulus a fifth too high. The moduli are Voigt's averages, an upper bound. Neighbours are counted within 1.32 times the cation's usual distance to its three nearest anions, and their means are over the cations. The mean bond length averages each kind of bond's median. The formation energy is from the elements' crystals and molecules, whose runs had their own cutoff and k-meshes, with no correction. The electrons' responses are plain r²SCAN's. ε∞ is from our DFT code, by perturbation theory on a 3×3×3 mesh, with the cells as VASP had relaxed them. The ions' part of κ is VASP's, with Born charges from a finite field at one k-point. The spectrum is VASP's, of independent electrons on a 3×3×3 mesh, with the empty bands raised by HSE06's shift. Tauc's line is fitted where α is 30,000 to 200,000 per cm, and no gap is given where it ends well below the cells' lowest transitions. The index is at 633 nm, from our DFT code's ε∞, with that spectrum's dispersion.", "check_against_measurements": {"summary": "Against measurements on dense films and bulk glasses of oxides and oxynitrides, this method's mean error, and its root-mean-square error in a change, were: density 1% low and 5% (45 cases); Young's modulus 18% low and 21% (29 cases); index 1% high and 3% (34 cases); dielectric constant κ 3% low and 37% (76 cases); Tauc gap 13% low and 23% (31 cases, and 1 with no value). Over amorphous materials of all sorts, they were 1% high and 2% for 50 bond lengths, and 1% high and 13% for 53 coordination numbers. No formation energy or thermal conductivity was compared. Those cases had ε∞ from VASP's finite field at one k-point, so the index and κ with our DFT code's ε∞ haven't been compared with measurements.", "properties": {"density": {"bar": "met", "least_change_taken_as_resolved": "12%"}, "Young's modulus": {"bar": "missed, with an error in a change of 21% (23% among films), against a bar of 11% and 64% for predicting no change", "least_change_taken_as_resolved": "26%"}, "refractive index": {"bar": "missed, with an error in a change of 4.1% among films, against a bar of 3.5% and 19% for predicting no change", "least_change_taken_as_resolved": "7%"}, "dielectric constant κ": {"bar": "missed, with an error in a change of 37% (45% among films), against a bar of 15% and 90% for predicting no change", "least_change_taken_as_resolved": "57%"}, "mean bond length": {"bar": "missed, with an error in a change of 2.7% among films, against a bar of 2% and 22% for predicting no change", "least_change_taken_as_resolved": "4%"}, "mean coordination number": {"bar": "missed, with an error in a change of 13% (15% among films), against a bar of 10% and 69% for predicting no change", "least_change_taken_as_resolved": "17%"}}}, "density_g_per_cm3": {"mean": 6.562, "standard_error": 0.037, "cells": 6}, "youngs_modulus_gpa": {"mean": 110.002, "standard_error": 5.334, "cells": 6}, "refractive_index": {"mean": 2.148, "standard_error": 0.01, "cells": 4}, "static_dielectric_constant": {"mean": 15.573, "standard_error": 0.541, "cells": 4}, "mean_coordination": {"mean": 5.566, "standard_error": 0.037, "cells": 6}, "mean_bond_length_angstrom": {"mean": 2.094, "standard_error": 0.003, "cells": 6}, "formation_energy_ev_per_atom": {"mean": -1.795, "standard_error": 0.006, "cells": 6}, "reuss_lower_bound_on_youngs_modulus_gpa": 99.145, "neighbours": {"Ga": {"O": {"number": 4.625, "median_distance_angstrom": 1.892}}, "In": {"O": {"number": 5.723, "median_distance_angstrom": 2.166}}, "O": {"Ga": {"number": 0.385, "median_distance_angstrom": 1.892}, "In": {"number": 1.669, "median_distance_angstrom": 2.166}, "Sn": {"number": 1.25, "median_distance_angstrom": 2.058}}, "Sn": {"O": {"number": 5.714, "median_distance_angstrom": 2.058}}}, "notes_on_the_results": {"remarks": ["2 of the 6 melts showed Bragg peaks at first, and ended amorphous only when cooled again, faster.", "HSE06's highest filled and lowest empty levels at Γ, which may be a defect's, lie 2.10, 2.12, 2.31, 2.02 eV apart in the cells. It puts the six levels on each side of the gap 1.09 eV further apart, on average, than r²SCAN does.", "No Tauc gap is given, since the fitted line ends below the cells' lowest transitions.", "The cells' own indices are 2.177, 2.141, 2.136, 2.138, and those cells' mean density is 6.557 g/cm³."]}, "run_times": ["r²SCAN response to a field in our DFT code, 4 runs (102 atoms): 28 to 36 s each on one H100."]}